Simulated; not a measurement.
{"formula": "YPdBi", "space_group": "F-43m", "property": "lattice thermal conductivity", "of": {"temperature_K": 600}, "method": {"name": "the phonons' Boltzmann equation with three-phonon, four-phonon and isotope scattering, and wave-like tunnelling between branches, on forces from r²SCAN", "program": "The DFT code, phono3py 4.13 and FourPhonon 1.3, with our own scripts for the force constants", "known_error": "In our test of r²SCAN near 300 K on 44 crystals that are bonded in three dimensions, it lay typically 13% above single crystals' measured values and 50% above polycrystals', and one in ten was off by a factor of 2."}, "notes": ["The crystal is taken as perfectly ordered, and any mixing of its elements on one kind of site, as in a solid solution, would usually lower the conductivity, and greatly if their masses differ widely.", "The conductivity is a mean over directions, for the perfect lattice as it is at 0 K, whether or not that survives to this temperature.", "The force constants were fitted to the forces in 78 randomly displaced supercells, without the long-range forces of Born charges, for which the crystal's gap in r²SCAN is too narrow.", "The strongest bonds set the cubic forces' share, which says little of a loosely held atom.", "The carriers' medians are weighted by the heat that each mode carries, and that of the free path needn't be the product of the other two. These medians follow whichever modes still carry the heat, so more scattering can raise them.", "Branches are counted from the lowest at each wavevector.", "The phonons' mesh has 4,913 wavevectors, and a listed mode's share of the heat is that of all its equivalent wavevectors together. The modes nearest Γ also stand for the longer waves that the mesh misses, so their shares, and those of the lowest frequencies, depend on the mesh.", "Tunnelling between branches is in the conductivity, and is left out of the shares of the heat and of the medians.", "The grains' walls are taken to scatter every phonon.", "Wavevectors q are in the reciprocal axes of the conventional cell.", "The vibrations are calculated without spin–orbit coupling, which can shift them with such heavy atoms.", "The remaining notes are on the crystal's structure and ground state.", "The ground state's two gaps alone don't show whether spin–orbit coupling has inverted the bands.", "Without spin–orbit coupling, the gap in r²SCAN of a compound of Pb, Bi or Po can be far wider than the real one, as it is in PbTe and Bi₂Te₃.", "With spin–orbit coupling a gap in r²SCAN is usually too narrow, unless the bands are inverted, so it needn't be nearer the real one than the gap without."], "values": {"conductivity_W_per_m_K": 2.9, "isotopically_pure_conductivity_W_per_m_K": 2.9, "conductivity_in_100_nm_grains_W_per_m_K": 2.0, "frequency_below_which_heat_is_carried_in_100_nm_grains_cm-1": {"50%": 58, "90%": 91}, "percent_of_heat_by_the_lowest_three_branches_in_100_nm_grains": 90, "lattice_thermal_diffusivity_mm2_per_s": 1.7, "isochoric_heat_capacity_MJ_per_m3_K": 1.65, "heat_carriers": {"median_free_path_nm": 23, "median_speed_km_per_s": 2.0, "median_lifetime_ps": 8.3, "percent_of_heat_capacity_that_carries_half_the_heat": 1.6}, "frequency_below_which_heat_is_carried_cm-1": {"50%": 49, "90%": 85}, "percent_of_heat_by_frequency_cm-1": {"0 to 20": 14, "20 to 40": 29, "40 to 60": 21, "60 to 80": 24, "80 to 100": 4, "100 to 120": 3, "over 120": 3}, "percent_of_heat_by_branch": {"1": 31, "2": 30, "3": 33, "4": 1, "5": 2, "6": 2, "7 to 9": 1}, "modes_that_carry_the_most_heat": [{"branch": 3, "at": "q = (2/17, 0, 0)", "equivalent_wavevectors": 6, "frequency_cm-1": 23, "speed_km_per_s": 3.9, "lifetime_ps": 69, "percent_of_heat": 4.1}, {"branch": 3, "at": "q = (1/17, 1/17, 1/17)", "equivalent_wavevectors": 8, "frequency_cm-1": 20, "speed_km_per_s": 4.0, "lifetime_ps": 37, "percent_of_heat": 3.4}, {"branch": 1, "at": "q = (1/17, 1/17, 1/17)", "equivalent_wavevectors": 8, "frequency_cm-1": 11, "speed_km_per_s": 2.1, "lifetime_ps": 130, "percent_of_heat": 3.2}, {"branch": 2, "at": "q = (1/17, 1/17, 1/17)", "equivalent_wavevectors": 8, "frequency_cm-1": 11, "speed_km_per_s": 2.1, "lifetime_ps": 130, "percent_of_heat": 3.2}, {"branch": 3, "at": "q = (3/17, 1/17, 1/17)", "equivalent_wavevectors": 24, "frequency_cm-1": 38, "speed_km_per_s": 3.7, "lifetime_ps": 18, "percent_of_heat": 3.0}, {"branch": 3, "at": "q = (2/17, 2/17, 0)", "equivalent_wavevectors": 12, "frequency_cm-1": 33, "speed_km_per_s": 3.8, "lifetime_ps": 30, "percent_of_heat": 2.9}, {"branch": 1, "at": "q = (2/17, 0, 0)", "equivalent_wavevectors": 6, "frequency_cm-1": 13, "speed_km_per_s": 2.1, "lifetime_ps": 140, "percent_of_heat": 2.7}, {"branch": 2, "at": "q = (2/17, 0, 0)", "equivalent_wavevectors": 6, "frequency_cm-1": 13, "speed_km_per_s": 2.1, "lifetime_ps": 140, "percent_of_heat": 2.7}], "heat_capacity_weighted_anharmonic_linewidth_percent_of_frequency": 1.9, "cubic_forces_at_classical_thermal_displacements_percent_of_harmonic": 24, "four_phonon_percent_of_heat_carrying_phonons_scattering": 10, "tunnelling_percent_of_conductivity": 2}, "structure": {"cell": {"a": 6.686}, "sites": [["Y", "4a", 0, 0, 0], ["Pd", "4c", 0.25, 0.25, 0.25], ["Bi", "4b", 0.5, 0.5, 0.5]], "relaxed_in": "r²SCAN", "starting_structure": "a calculated one from the Materials Project"}, "ground_state": {"method": "r²SCAN", "program": "dft", "energy_above_hull_meV_per_atom": 0, "magnetic_order": "none"}, "notes_on_the_results": {"notes": ["The conductivity would be 13% higher without four-phonon scattering, and 1% lower in the relaxation-time approximation.", "Our own correction for the longest sound waves, which phono3py's mesh samples poorly, gives 9% of the conductivity.", "By the fitted force constants, the lowest optical mode at Γ is 126 cm⁻¹, with 46% of its kinetic energy on Pd and 45% on Bi; and the lowest mode of the waves that double the cell, at L, is 66 cm⁻¹, moving the atoms mostly across the wavevector, with 49% of its kinetic energy on Bi, 40% on Pd and 11% on Y.", "A separate calculation of its harmonic spectrum, by frozen waves, found no imaginary mode at its own wavevectors."]}, "run_times": {"this_property": ["Drawing of randomly displaced supercells: 1 s on 4 vCPUs (AMD EPYC).", "r²SCAN single point, 76 runs: from 16 s (21 atoms, 36 k-points) to 1.9 min (30 atoms, 80 k-points) on 16 vCPUs, summing to 37 min.", "r²SCAN single point, 6 runs (18 atoms, 36 k-points): 41 to 43 s each on 4 vCPUs (AMD EPYC), summing to 4.2 min.", "phono3py and FourPhonon, phonon Boltzmann transport with three-phonon scattering and randomly sampled four-phonon processes, after a fit of force constants to given forces (3 atoms, 4,913 three-phonon q-points): 88 s on 16 vCPUs (AMD EPYC).", "Together these used 11 vCPU-hours."]}}